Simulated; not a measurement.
{"formula": "SnGeAsP", "space_group": "P3m1", "property": "relaxed structure and formation energy", "method": {"name": "r²SCAN+rVV10", "program": "dft", "known_error": "On layered crystals in our tests, it missed measured formation enthalpies by 0.08 eV per atom and volumes by 1.9% on average. Its competing phases and elements may have used any of our builds. Put on one zero, their energies agreed within 0.13 meV per atom in nine of ten, but about one magnetic run in fifty ended in another state."}, "notes": ["A learned potential took the relaxation's first steps, and DFT finished it. No distortion of lower symmetry was looked for, except any that an order of spins or orbitals brings, so the crystal may be unstable against one.", "The values with spin–orbit coupling rest on a further run, with no atom moved. All the others leave it out.", "The hull is built from a list of measured and predicted phases of these elements, in the same method. Most of those were relaxed by a learned potential and then loosely by DFT, which in a few left the potential's cell as it was.", "Our list of phases has no other structure of this formula, so none was compared."], "caution": "Some of these results are doubtful; see the notes after them.", "values": {"formation_energy_eV_per_atom": 0.044, "energy_above_hull_meV_per_atom": 105, "cohesive_energy_eV_per_atom": 3.49, "band_gap_eV": 0.0, "states_at_fermi_level_per_eV_per_atom": 0.03, "unenhanced_sommerfeld_coefficient_mJ_per_K2_per_mol_of_atoms": 0.07, "density_g_per_cm3": 5.19, "volume_Å3_per_atom": 23.75, "magnetic_order": "none", "formation_energy_with_spin_orbit_eV_per_atom": 0.046, "band_gap_with_spin_orbit_eV": 0.0, "states_at_fermi_level_with_spin_orbit_per_eV_per_atom": 0.019, "dimensions_of_bonding": 2, "is_polar": true, "nearest_neighbours_Å": {"Sn–P": 2.51, "Ge–P": 2.52, "Sn–As": 2.62}, "neighbours": {"Sn": "1 P at 2.51 Å and 3 As at 2.62 Å [SnPAs₃ tetrahedron, angles 99 to 119°]", "Ge": "3 P at 2.52 Å and 3 As at 3.13 Å", "As": "3 Sn at 2.62 Å and 3 Ge at 3.13 Å", "P": "1 Sn at 2.51 Å and 3 Ge at 2.52 Å"}, "shortest_distances_of_other_pairs_Å": {"Sn–Sn": 3.99, "Ge–Ge": 3.99}, "lowest_mixture_of_other_formulas": [{"formula": "SnP2", "space_group": "Pa-3", "share_of_atoms": 0.375, "formation_energy_eV_per_atom": -0.064, "structure_is_by_analogy": true}, {"formula": "GeAs", "space_group": "C2/m", "share_of_atoms": 0.312, "formation_energy_eV_per_atom": -0.056, "structure_is_from": "the Materials Project"}, {"formula": "Sn4As3", "space_group": "R-3m", "share_of_atoms": 0.219, "formation_energy_eV_per_atom": -0.087, "structure_is_from": "the Materials Project"}, {"formula": "Ge", "share_of_atoms": 0.094}], "energy_above_that_mixture_meV_per_atom": 105}, "structure": {"cell": {"a": 3.989, "c": 6.895}, "sites": [["Sn", "1a", 0, 0, 0], ["Ge", "1b", "1/3", "2/3", 0.489], ["As", "1c", "2/3", "1/3", 0.1819], ["P", "1a", 0, 0, 0.6364]], "relaxed_in": "r²SCAN+rVV10", "before_relaxation": {"source": "a calculated one from the Alexandria database", "space_group": "P3m1", "cell": {"a": 4.046, "c": 6.948}, "sites": [["Sn", "1a", 0, 0, 0], ["Ge", "1b", "1/3", "2/3", 0.4888], ["As", "1c", "2/3", "1/3", 0.1844], ["P", "1a", 0, 0, 0.6352]]}}, "notes_on_the_results": {"notes": ["The states at the Fermi level are averaged over about 0.1 eV. Its bands overlap so little that this average may be what gives it most of them, so they and the Sommerfeld coefficient are only rough.", "Through its 3 As and 1 P, Sn shares edges with 3 Ge, and corners with 6 Sn (Sn–As–Sn 99°) and 6 Ge. Through its 3 As and 3 P, Ge shares edges with 3 Sn and 6 Ge, and corners with 6 Sn.", "The strongest bonds, judged by their lengths, form layers, and the shortest contact between those is Ge–As at 3.13 Å. The longer bonds between the layers would make it count as three-dimensional if all were about 0.1 Å shorter, so calling it layered says little about how firmly the layers hold.", "The formation energy is relative to grey Sn, diamond Ge, grey As and black P (measured enthalpies usually start from red P or else from white P, which lies higher).", "No moments survive from a start with parallel spins.", "It has no gap, as the valence and conduction bands overlap, by at least 0.06 eV.", "With spin–orbit coupling it has no gap, as the valence and conduction bands overlap by at least 0.09 eV. Without it there is none, as they overlap by at least 0.06 eV. The two overlaps come from different k-points, so a change in them needn't all be the coupling's.", "Its bands, in r²SCAN+rVV10, touch or overlap only slightly, and that functional can close a real gap."]}, "run_times": {"relaxation_and_ground_state": ["The learned potential PET-MAD, first guess at the structure, which DFT may not use (4 atoms): 14 s on 4 vCPUs (AMD EPYC).", "r²SCAN+rVV10 single point, 3 runs (4 atoms): from 8 s (375 k-points, light settings) to 21 s (144 k-points, spin-polarised) on 4 vCPUs, summing to 39 s.", "r²SCAN+rVV10 relaxation (4 atoms, 450 k-points, 9 steps): 23 s on 4 vCPUs (AMD EPYC).", "r²SCAN+rVV10 relaxation (4 atoms, 2,890 k-points, 6 steps): 20 s on 16 vCPUs (AMD EPYC).", "r²SCAN+rVV10 single point with band energies, 3 runs (4 atoms, 576 k-points): from 8 s (bands at 21 k-points) to 21 s (bands at 56 k-points) on 4 vCPUs, summing to 50 s.", "r²SCAN+rVV10 single point with band energies (4 atoms, 576 k-points, bands at 946 k-points): 14 s on 16 vCPUs (AMD EPYC).", "r²SCAN+rVV10 single point with density of states (4 atoms, 1,944 k-points): 10 s on 16 vCPUs (AMD EPYC).", "r²SCAN+rVV10+SOC single point with density of states (4 atoms, 1,944 k-points): 23 s on 16 vCPUs (AMD EPYC).", "r²SCAN+rVV10+SOC single point with band energies (4 atoms, 1,944 k-points, bands at 10 k-points): 14 s on 16 vCPUs (AMD EPYC).", "Together these used 30 vCPU-minutes."]}}